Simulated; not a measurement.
{"formula": "ZnGa2Se4", "space_group": "P-42m", "property": "point defect", "of": {"defect": "interstitial Ga"}, "method": {"name": "r²SCAN supercell at one k-point, searched from several starting structures in PBEsol, corrected for its size, and set against HSE06's band edges", "program": "VASP 6.6.1, with our DFT code for the band edges and the permittivity, and pydefect 0.10.1 for the correction"}, "notes": ["Charges from +3 to +1 were calculated, in a supercell of 56 atoms whose images lie 11.3 Å apart. There, at one mean-value k-point, away from Γ, VASP relaxed eight defect structures with PBEsol, and then, with r²SCAN, the best at each charge that the defect held. A relaxation stops, often at its first step in the second functional, once it is predicted to gain under 4 meV more in the first or 8 meV in the second, and that gain is counted. One that runs out of steps may have up to 50 meV left. The size correction (after Kumagai and Oba) uses a static permittivity of 9.9 to 10.2 by axis.", "The remaining notes are on the crystal's structure and ground state.", "The gap in r²SCAN is typically 20 to 30% too narrow, by our tests."], "caution": "Some of these results are doubtful; see the notes after them.", "values": {"host_band_gap_eV": 2.17, "stable_charges": [3, 1], "further_charges_may_be_stable": true, "transition_levels": [{"charges": "+3/+1", "above_valence_band_eV": 1.46, "below_conduction_band_eV": 0.71}], "formation_energy_with_fermi_level_at_valence_band_top_eV": {"+3": -1.86, "+1": 1.06}, "formation_energy_with_fermi_level_in_mid_gap_eV": 1.4, "growth_for_these_energies": {"favours_the_defect": "most", "chemical_potentials_from_elements_at_0_K_eV": {"Ga": -0.52}, "in_equilibrium_with": ["solid ZnSe from the Materials Project", "solid GaSe from the Materials Project"]}, "opposite_growth": {"chemical_potentials_from_elements_at_0_K_eV": {"Ga": -1.82}, "in_equilibrium_with": ["elemental Se", "solid ZnSe from the Materials Project"], "adds_to_formation_energy_eV": 1.3}}, "structure": {"cell": {"a": 5.463, "c": 5.635}, "sites": [["Zn", "1a", 0, 0, 0], ["Ga", "2f", 0.5, 0, 0.5], ["Se", "4n", 0.2659, 0.2659, 0.2394]], "relaxed_in": "r²SCAN", "starting_structure": "a calculated one from the Alexandria database"}, "ground_state": {"method": "r²SCAN", "program": "our DFT code", "energy_above_hull_meV_per_atom": 9, "magnetic_order": "none"}, "notes_on_the_results": {"notes": ["Aligned by the mean electrostatic potential, HSE06's valence-band top lies 0.29 eV below r²SCAN's, and its conduction-band bottom 0.22 eV above r²SCAN's, whose gap is 1.67 eV with the supercell's settings. Unless it is said below, a deep level stays put while those edges move, so its depth changes by that edge's shift.", "The level (+3/+1) takes more than one electron at once, but there the charge +2 lies 0.08 eV higher with its electron self-trapped (and its self-interaction taken out), so near that a negative U isn't shown.", "At a charge of +3, it has 4 Se at 2.41 Å. At a charge of +1, it has 3 Se at 2.56 to 2.59 Å, 1 Zn at 2.79 Å and 2 Ga at 2.93 Å.", "From its element at 0 K, whatever else that would form, it costs 0.52 eV less.", "The following capture's numbers are only for information, and aren't settled, since one of its two states is never stable. At a charge of +2 the defect can capture a hole from the valence-band top, which frees 1.54 eV. The atoms then move, by 3.3 amu^½ Å in mass-weighted distance, and give 0.46 eV to phonons, so the emission peaks at 1.08 eV. Of that relaxation, 0.08 eV is the correction for the cell's size, mostly for the ions' polarisation beyond it. The motion and its forces are only those within the cell. By the forces that set off that motion, the phonons' mean energy is 21 meV, and so the Huang–Rhys factor is 22. That makes the band 0.23 eV wide at half its height in the cold, and 0.37 eV at 300 K. The two states' parabolas cross 0.63 eV up, which is the classical barrier to capture without light. Any error in HSE06's gap passes into these energies. This capture is at the level (+3/+2), 1.54 eV above the valence-band top and 0.63 eV below the conduction-band bottom. That isn't among the levels above, since the state at a charge of +2 misses being stable by 0.08 eV where it comes nearest. In that state the electron traps itself. 33% of its orbital is on one Ga, with 42% in all on four Se nearby. The Ga's 4 bonds to Se, of 2.41 Å, lengthen by 0.14 Å.", "No run was made at a negative charge, since the search stops where PBEsol shows no level of the defect's own for more electrons, so such a state isn't ruled out.", "No charge more negative than +1 was calculated. The defect may rearrange again to take more carriers, so which of those are stable isn't known.", "These numbers aren't settled, and are only for information. With the Fermi level at the valence-band top, the formation energy came out at 3.21 eV at a charge of 0. Counted from the valence-band top, the runs put the level (+1/0) at 2.15 eV.", "With the Fermi level at the valence-band top, the formation energy is −0.32 eV at a charge of +2. By these runs that charge is never stable.", "With the Fermi level less than 0.62 eV above the valence-band top its energy is below zero, so it would form until it had pushed the Fermi level back.", "The size correction reaches 1.9 eV, so the energy at a charge of +3 is less sure. Only its likeliest places were calculated, so a lower one may have been missed. Only the nearest neighbours are listed, so longer bonds may be left out.", "The remaining notes are on the crystal's structure and ground state.", "The crystal lies 9 meV per atom above another structure of this formula, one from the Materials Project in space group I-4."], "on_the_method": {"known_error": "This sort of defect wasn't checked systematically, but donors' levels deeper than 0.1 eV were 0.4 eV from measured ones on average, and anion vacancies' 0.6 eV; formation energies were 0.5 eV off for Schottky and Frenkel pairs, nearly all in halides, and a like calculation of neutral oxygen vacancies was 0.8 eV off."}}, "run_times": {"this_property": ["Our DFT code, r²SCAN single point (7 atoms, 54 k-points): 7 s on 4 vCPUs (Intel Xeon).", "Our DFT code, HSE06 single point with band energies, 2 runs (7 atoms, 54 k-points, bands at 1 k-point): 20 to 42 s each on 16 vCPUs.", "Our DFT code, r²SCAN single point with band energies (7 atoms, 108 k-points, bands at 4 k-points): 8 s on 4 vCPUs (Intel Xeon).", "Our DFT code, r²SCAN DFPT Γ-point phonons, permittivity and Born charges with their ground state (7 atoms, 5×5×5 k-mesh, further k-points of its own for the field's response): 29 s on 16 vCPUs (AMD EPYC).", "pydefect, finite-size charge corrections, 14 runs: 2 to 3 s each on 4 vCPUs (AMD EPYC), summing to 35 s.", "Its runs, timed or not, include those on the perfect crystal, and any on an element, but not those behind its hull of competing phases."]}}